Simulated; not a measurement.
{"material": "amorphous Sc₂Ti₂O₇ on Si", "family": "amorphous insulators on silicon, germanium and other cubic channels", "design": {"channel": "Si", "host": "Ti", "guest": "Sc", "share": 0.5, "nitrogen": 0}, "what": "one periodic stack of amorphous Sc₂Ti₂O₇ and Si(001), with two interfaces", "formula": "Sc22Ti22O93Si88", "method": "A stack is periodic, with two abrupt interfaces on Si(001), and has no native oxide, interlayer, hydrogen or fixed charge. The insulator has just enough extra anions to take the electrons of the faces' cut bonds. The insulator was melted and quenched between the faces by the learned potential PET-MAD, with every mass set to 25 u, under restraints that keep the channel whole, its back bonds free of anions, the anions apart and the film unpolarised. Then r²SCAN relaxed it for up to about eight steps at one k-point, with the channel's inner planes held, and lined up the two sides by the potentials at their atoms. The insulator's edges are medians over 6 cells of the glass alone, which PET-MAD quenched and r²SCAN relaxed. They are from PBE0 with 1/ε∞ of exact exchange, in one snapshot of PET-MAD's zero-point and 300 K vibrations. The channel's edges are HSE06's at r²SCAN's lattice, with the valence edge raised as spin–orbit coupling raises r²SCAN's. The code is our DFT code, but for the channel's lattice and spin–orbit shift and the glass's ε∞, which are VASP's.", "check_against_measurements": {"summary": "This method failed its check, against internal photoemission from one group on 12 channels and photoemission from seven groups on silicon. Between channels, a change in the insulator's conduction edge over the channel's valence edge was 0.68 eV off (root mean square), where 0.5 was allowed and predicting no change gives 0.70. A change of insulator was 0.69 eV off for electrons, against 0.64, and 0.87 for holes, against 0.92. Without silica, both were about twice as far off as predicting no change. Against internal photoemission, the conduction edges of insulators other than silica lay 0.5 eV too low on silicon, on average, and 0.5 eV too high on germanium. Barriers for holes were 0.7 eV too high on average, and Al₂O₃'s and HfO₂'s on silicon 0.9 to 2.3 eV too high. Nine of the alloy channels weren't compared, SiGe among them. The channel's gap, which the barrier for electrons subtracts, is unchecked, as are the density, the permittivity and the bonds.", "properties": {}}, "caveats": ["The potential feels no long-range field, and it sets where the ions near the interface end up, and so the interface's dipole. Melting eight pairs again in r²SCAN moved their mean barriers by up to 0.7 eV, and the standard errors leave that out.", "A stack has a gap if r²SCAN gives it over 0.3 eV at its one k-point. The others are averaged in, and the mean is unsound if they are the majority.", "By our own rule, a cell is partly crystallised if its cations' strongest Bragg peak is over half a perfect crystal's. Glassy ones have 0.15 to 0.4 of it, and some lie between.", "The hybrid's gaps of these glasses can miss those of real films by about 2 eV either way. Silica's is 9.9 eV against a measured 8.9 (Afanas'ev and Stesmans, 2000)."], "against_photoemission": "This very pair wasn't compared. In the check's LaScO₃ on Si, the insulator's conduction edge over the channel's valence edge is 0.18 eV below one group's measured value, and the barrier for holes is within 0.1 eV of what follows from that group's gap of the insulator. In the check's Sc₂O₃ on Si, the insulator's conduction edge over the channel's valence edge is 0.33 eV below one group's measured value, and the barrier for holes is 0.51 eV above what follows from that group's gap of the insulator. In the check's TiO₂ on Si, the barrier for holes is 1.13 eV above one group's measured value. This design may miss by another amount.", "this_stack": {"electron_barrier_ev": 0.367, "hole_barrier_ev": 3.603, "r2scan_gap_at_one_k_point_ev": 0.43}, "mean_of_all_stacks": {"electron_barrier_ev": 0.273, "hole_barrier_ev": 3.698, "percent_with_a_gap": 50.0}, "partly_crystallised": false, "strongest_bragg_peak_of_the_cations": 0.219, "mean_atom_of_the_channel_faces": {"bonds_to_insulator_anions": 2.0, "bonds_to_insulator_cations": 0.0, "bonds_along_the_face": 0.0, "share_with_under_four_bonds": 0.0}, "largest_force_left_ev_angstrom": 0.106, "quench_ps": 14.1, "structure_from_learned_potential": {"lattice_angstrom": [[10.88, 0.0, 0.0], [0.0, 10.88, 0.0], [0.0, 0.0, 31.426]], "sites_fractional": [["Si", 0.9827, 0.9799, 0.4334], ["Si", 0.2711, 0.2826, 0.4321], ["Si", 0.963, 0.4757, 0.4318], ["Si", 0.2687, 0.7655, 0.4394], ["Si", 0.4732, 0.9821, 0.4391], ["Si", 0.7663, 0.263, 0.4269], ["Si", 0.4872, 0.4819, 0.4371], ["Si", 0.7707, 0.7805, 0.4297], ["Si", 0.1218, 0.3821, 0.3901], ["Si", 0.3736, 0.127, 0.3928], ["Si", 0.1287, 0.8705, 0.3925], ["Si", 0.3795, 0.6285, 0.3939], ["Si", 0.6218, 0.3772, 0.3889], ["Si", 0.8819, 0.1231, 0.3878], ["Si", 0.6212, 0.8863, 0.3911], ["Si", 0.8694, 0.6266, 0.3888], ["Si", 0.0051, 0.2514, 0.3459], ["Si", 0.2491, 0.0006, 0.3482], ["Si", 0.0025, 0.7489, 0.3472], ["Si", 0.2522, 0.5062, 0.3479], ["Si", 0.499, 0.2474, 0.347], ["Si", 0.749, 0.0031, 0.3461], ["Si", 0.5018, 0.7517, 0.3481], ["Si", 0.7465, 0.5014, 0.3457], ["Si", 0.125, 0.125, 0.3029], ["Si", 0.375, 0.375, 0.3029], ["Si", 0.125, 0.625, 0.3029], ["Si", 0.375, 0.875, 0.3029], ["Si", 0.625, 0.125, 0.3029], ["Si", 0.875, 0.375, 0.3029], ["Si", 0.625, 0.625, 0.3029], ["Si", 0.875, 0.875, 0.3029], ["Si", 0.0, 0.0, 0.2596], ["Si", 0.25, 0.25, 0.2596], ["Si", 0.0, 0.5, 0.2596], ["Si", 0.25, 0.75, 0.2596], ["Si", 0.5, 0.0, 0.2596], ["Si", 0.75, 0.25, 0.2596], ["Si", 0.5, 0.5, 0.2596], ["Si", 0.75, 0.75, 0.2596], ["Si", 0.125, 0.375, 0.2164], ["Si", 0.375, 0.125, 0.2164], ["Si", 0.125, 0.875, 0.2164], ["Si", 0.375, 0.625, 0.2164], ["Si", 0.625, 0.375, 0.2164], ["Si", 0.875, 0.125, 0.2164], ["Si", 0.625, 0.875, 0.2164], ["Si", 0.875, 0.625, 0.2164], ["Si", 0.0, 0.25, 0.1731], ["Si", 0.25, 0.0, 0.1731], ["Si", 0.0, 0.75, 0.1731], ["Si", 0.25, 0.5, 0.1731], ["Si", 0.5, 0.25, 0.1731], ["Si", 0.75, 0.0, 0.1731], ["Si", 0.5, 0.75, 0.1731], ["Si", 0.75, 0.5, 0.1731], ["Si", 0.125, 0.125, 0.1298], ["Si", 0.375, 0.375, 0.1298], ["Si", 0.125, 0.625, 0.1298], ["Si", 0.375, 0.875, 0.1298], ["Si", 0.625, 0.125, 0.1298], ["Si", 0.875, 0.375, 0.1298], ["Si", 0.625, 0.625, 0.1298], ["Si", 0.875, 0.875, 0.1298], ["Si", 0.0037, 0.9968, 0.0873], ["Si", 0.2562, 0.2455, 0.0868], ["Si", 0.0015, 0.4992, 0.0864], ["Si", 0.2506, 0.7491, 0.0844], ["Si", 0.5026, 0.9991, 0.0836], ["Si", 0.7518, 0.2472, 0.0861], ["Si", 0.4953, 0.5045, 0.0865], ["Si", 0.7467, 0.7535, 0.0862], ["Si", 0.1334, 0.3738, 0.0453], ["Si", 0.3781, 0.1242, 0.0395], ["Si", 0.1211, 0.8703, 0.0415], ["Si", 0.3771, 0.6302, 0.0388], ["Si", 0.6164, 0.3702, 0.0466], ["Si", 0.8856, 0.1246, 0.0443], ["Si", 0.6335, 0.8814, 0.0382], ["Si", 0.8707, 0.6233, 0.045], ["Si", 0.0318, 0.2298, 0.0017], ["Si", 0.2278, 0.0157, 0.9995], ["Si", 0.974, 0.7611, 0.9988], ["Si", 0.2693, 0.4782, 0.9988], ["Si", 0.4816, 0.2766, 0.9971], ["Si", 0.7896, 0.989, 0.9967], ["Si", 0.5328, 0.7296, 0.9957], ["Si", 0.7239, 0.5074, 0.005], ["O", 0.5387, 0.2694, 0.8303], ["O", 0.1163, 0.5259, 0.7864], ["Sc", 0.1912, 0.0949, 0.7286], ["O", 0.0538, 0.7539, 0.7641], ["Ti", 0.8175, 0.6388, 0.5848], ["Sc", 0.7597, 0.7291, 0.6808], ["O", 0.2098, 0.2308, 0.4759], ["O", 0.5838, 0.6649, 0.6946], ["O", 0.701, 0.7321, 0.4709], ["O", 0.0368, 0.0344, 0.4782], ["Sc", 0.4714, 0.2358, 0.6024], ["Ti", 0.6828, 0.3147, 0.8161], ["Sc", 0.1085, 0.5958, 0.5198], ["O", 0.6156, 0.3763, 0.6083], ["O", 0.3735, 0.3771, 0.9854], ["Ti", 0.2191, 0.424, 0.8174], ["O", 0.7156, 0.616, 0.8993], ["Ti", 0.1431, 0.5996, 0.9064], ["Ti", 0.1015, 0.6574, 0.6153], ["Sc", 0.306, 0.8262, 0.6652], ["O", 0.639, 0.0819, 0.8805], ["Ti", 0.5047, 0.7722, 0.7271], ["O", 0.2736, 0.9534, 0.9552], ["Sc", 0.7341, 0.7567, 0.7938], ["Sc", 0.4342, 0.1843, 0.7838], ["Sc", 0.8091, 0.9543, 0.591], ["O", 0.2964, 0.2579, 0.8231], ["Ti", 0.7653, 0.2978, 0.603], ["O", 0.4079, 0.69, 0.6387], ["O", 0.3759, 0.382, 0.4469], ["O", 0.7433, 0.0946, 0.7038], ["O", 0.7911, 0.1349, 0.6131], ["O", 0.6449, 0.8229, 0.8542], ["Sc", 0.056, 0.3979, 0.6856], ["O", 0.9865, 0.5258, 0.8961], ["O", 0.3686, 0.8765, 0.4505], ["O", 0.1918, 0.9852, 0.6757], ["O", 0.5326, 0.3976, 0.6911], ["Sc", 0.3819, 0.7342, 0.5802], ["O", 0.4107, 0.9233, 0.8753], ["O", 0.9915, 0.3055, 0.9603], ["O", 0.1977, 0.5205, 0.9551], ["O", 0.7018, 0.8967, 0.6437], ["Ti", 0.1841, 0.1249, 0.8229], ["O", 0.7006, 0.2675, 0.5448], ["O", 0.7269, 0.6031, 0.6337], ["Ti", 0.4283, 0.9776, 0.5452], ["Ti", 0.5864, 0.7084, 0.8954], ["Sc", 0.1856, 0.6196, 0.7308], ["O", 0.2159, 0.7039, 0.4824], ["O", 0.4357, 0.3279, 0.5473], ["O", 0.6129, 0.2356, 0.7533], ["O", 0.2197, 0.5013, 0.8672], ["Ti", 0.5018, 0.5623, 0.8111], ["Sc", 0.9055, 0.1403, 0.668], ["O", 0.1941, 0.7563, 0.8955], ["Ti", 0.9431, 0.5871, 0.7685], ["O", 0.7604, 0.335, 0.8688], ["Ti", 0.6584, 0.1211, 0.5166], ["O", 0.0078, 0.5337, 0.4756], ["O", 0.3393, 0.7347, 0.7258], ["O", 0.7833, 0.4427, 0.9634], ["Sc", 0.6206, 0.6924, 0.5221], ["O", 0.1764, 0.0301, 0.8702], ["O", 0.6539, 0.8855, 0.7296], ["O", 0.6529, 0.4873, 0.8109], ["O", 0.7913, 0.3087, 0.6681], ["O", 0.2894, 0.053, 0.7849], ["Ti", 0.6125, 0.9893, 0.6789], ["O", 0.3645, 0.4854, 0.7916], ["O", 0.8322, 0.9168, 0.7896], ["O", 0.0625, 0.0501, 0.7816], ["O", 0.9641, 0.9502, 0.7084], ["O", 0.0789, 0.2788, 0.8172], ["O", 0.4783, 0.6155, 0.8645], ["O", 0.699, 0.1871, 0.4644], ["O", 0.7531, 0.7806, 0.5663], ["O", 0.5367, 0.0898, 0.5655], ["Sc", 0.5917, 0.4237, 0.5383], ["O", 0.5129, 0.765, 0.9456], ["O", 0.4613, 0.914, 0.6894], ["Ti", 0.2611, 0.9111, 0.8995], ["O", 0.3317, 0.208, 0.727], ["O", 0.2241, 0.4477, 0.704], ["O", 0.0887, 0.4885, 0.6281], ["O", 0.9265, 0.7495, 0.6415], ["O", 0.9752, 0.9977, 0.625], ["O", 0.8797, 0.8719, 0.9836], ["O", 0.5536, 0.2439, 0.9543], ["Sc", 0.204, 0.0512, 0.6078], ["O", 0.8862, 0.4212, 0.7837], ["Ti", 0.5579, 0.9717, 0.8528], ["O", 0.0196, 0.2339, 0.7245], ["Ti", 0.0545, 0.3423, 0.5889], ["O", 0.879, 0.8764, 0.4448], ["O", 0.7315, 0.5529, 0.5459], ["O", 0.1517, 0.8379, 0.6123], ["Ti", 0.036, 0.8725, 0.6586], ["O", 0.1532, 0.421, 0.5482], ["O", 0.3666, 0.9259, 0.5987], ["Sc", 0.3525, 0.3356, 0.6824], ["O", 0.3076, 0.1884, 0.6265], ["O", 0.8152, 0.6831, 0.7408], ["O", 0.5512, 0.0275, 0.7974], ["O", 0.5521, 0.1555, 0.6619], ["O", 0.5125, 0.0326, 0.487], ["O", 0.3859, 0.4203, 0.6264], ["O", 0.1281, 0.1223, 0.9868], ["Ti", 0.9536, 0.2683, 0.7795], ["Sc", 0.7128, 0.0544, 0.766], ["Sc", 0.698, 0.2081, 0.9202], ["Ti", 0.6414, 0.2676, 0.6956], ["O", 0.7624, 0.0756, 0.9569], ["O", 0.1453, 0.7148, 0.6748], ["O", 0.897, 0.3866, 0.5828], ["O", 0.5467, 0.521, 0.4827], ["O", 0.017, 0.6726, 0.9603], ["O", 0.4867, 0.5792, 0.5655], ["O", 0.8651, 0.3658, 0.4443], ["O", 0.7695, 0.0177, 0.5331], ["O", 0.0872, 0.1793, 0.563], ["O", 0.814, 0.1866, 0.7961], ["Sc", 0.3281, 0.4597, 0.5696], ["O", 0.2288, 0.6326, 0.5737], ["O", 0.6279, 0.6144, 0.9911], ["O", 0.264, 0.0327, 0.5362], ["O", 0.546, 0.7066, 0.782], ["O", 0.4863, 0.8221, 0.5352], ["O", 0.8622, 0.6482, 0.8198], ["O", 0.9982, 0.5459, 0.715], ["Sc", 0.9584, 0.4825, 0.9578], ["Ti", 0.1419, 0.1227, 0.5116], ["Sc", 0.5382, 0.5416, 0.6421], ["O", 0.9902, 0.6478, 0.5688], ["Ti", 0.9837, 0.9047, 0.7646], ["Sc", 0.8234, 0.5156, 0.8629], ["O", 0.0409, 0.2541, 0.6413]]}, "structure_after_r2scan": {"lattice_angstrom": [[10.88, 0.0, 0.0], [0.0, 10.88, 0.0], [0.0, 0.0, 31.426]], "sites_fractional": [["Si", 0.9776, 0.977, 0.4306], ["Si", 0.2703, 0.2811, 0.4313], ["Si", 0.9616, 0.4718, 0.4316], ["Si", 0.264, 0.7626, 0.4387], ["Si", 0.4674, 0.9789, 0.4385], ["Si", 0.764, 0.2607, 0.4276], ["Si", 0.4818, 0.4831, 0.4382], ["Si", 0.7688, 0.7773, 0.4289], ["Si", 0.1207, 0.3804, 0.3901], ["Si", 0.3722, 0.1256, 0.3926], ["Si", 0.1263, 0.8686, 0.392], ["Si", 0.3765, 0.6271, 0.3941], ["Si", 0.6199, 0.3782, 0.3909], ["Si", 0.8772, 0.1224, 0.3873], ["Si", 0.6184, 0.8841, 0.3916], ["Si", 0.8686, 0.6238, 0.389], ["Si", 0.0032, 0.2499, 0.3458], ["Si", 0.2479, 0.999, 0.3478], ["Si", 0.0006, 0.7469, 0.3468], ["Si", 0.251, 0.5043, 0.3476], ["Si", 0.4991, 0.2482, 0.3473], ["Si", 0.7463, 0.0007, 0.3458], ["Si", 0.4999, 0.7501, 0.3479], ["Si", 0.7451, 0.4996, 0.3459], ["Si", 0.125, 0.125, 0.3029], ["Si", 0.375, 0.375, 0.3029], ["Si", 0.125, 0.625, 0.3029], ["Si", 0.375, 0.875, 0.3029], ["Si", 0.625, 0.125, 0.3029], ["Si", 0.875, 0.375, 0.3029], ["Si", 0.625, 0.625, 0.3029], ["Si", 0.875, 0.875, 0.3029], ["Si", 0.0, 0.0, 0.2596], ["Si", 0.25, 0.25, 0.2596], ["Si", 0.0, 0.5, 0.2596], ["Si", 0.25, 0.75, 0.2596], ["Si", 0.5, 0.0, 0.2596], ["Si", 0.75, 0.25, 0.2596], ["Si", 0.5, 0.5, 0.2596], ["Si", 0.75, 0.75, 0.2596], ["Si", 0.125, 0.375, 0.2164], ["Si", 0.375, 0.125, 0.2164], ["Si", 0.125, 0.875, 0.2164], ["Si", 0.375, 0.625, 0.2164], ["Si", 0.625, 0.375, 0.2164], ["Si", 0.875, 0.125, 0.2164], ["Si", 0.625, 0.875, 0.2164], ["Si", 0.875, 0.625, 0.2164], ["Si", 0.0, 0.25, 0.1731], ["Si", 0.25, 0.0, 0.1731], ["Si", 0.0, 0.75, 0.1731], ["Si", 0.25, 0.5, 0.1731], ["Si", 0.5, 0.25, 0.1731], ["Si", 0.75, 0.0, 0.1731], ["Si", 0.5, 0.75, 0.1731], ["Si", 0.75, 0.5, 0.1731], ["Si", 0.125, 0.125, 0.1298], ["Si", 0.375, 0.375, 0.1298], ["Si", 0.125, 0.625, 0.1298], ["Si", 0.375, 0.875, 0.1298], ["Si", 0.625, 0.125, 0.1298], ["Si", 0.875, 0.375, 0.1298], ["Si", 0.625, 0.625, 0.1298], ["Si", 0.875, 0.875, 0.1298], ["Si", 0.0035, 0.9968, 0.088], ["Si", 0.2563, 0.245, 0.0865], ["Si", 0.0017, 0.499, 0.0867], ["Si", 0.2509, 0.7486, 0.085], ["Si", 0.5022, 0.9992, 0.0836], ["Si", 0.7516, 0.248, 0.0858], ["Si", 0.4994, 0.5014, 0.0857], ["Si", 0.7457, 0.7531, 0.0857], ["Si", 0.1295, 0.3722, 0.0449], ["Si", 0.3783, 0.1242, 0.0388], ["Si", 0.1233, 0.8727, 0.0426], ["Si", 0.3748, 0.6262, 0.0396], ["Si", 0.6248, 0.3732, 0.0429], ["Si", 0.8819, 0.1206, 0.045], ["Si", 0.6297, 0.8797, 0.0374], ["Si", 0.8739, 0.6238, 0.0446], ["Si", 0.0238, 0.2263, 0.0026], ["Si", 0.2235, 0.019, 0.9998], ["Si", 0.9804, 0.7637, 0.0003], ["Si", 0.2711, 0.4733, 0.9995], ["Si", 0.484, 0.2753, 0.9972], ["Si", 0.7896, 0.9831, 0.9974], ["Si", 0.5244, 0.7273, 0.9968], ["Si", 0.7292, 0.5171, 0.0006], ["O", 0.5315, 0.2522, 0.8322], ["O", 0.0828, 0.5217, 0.7884], ["Sc", 0.1817, 0.1097, 0.7251], ["O", 0.0505, 0.7702, 0.7685], ["Ti", 0.8017, 0.6373, 0.5857], ["Sc", 0.7497, 0.7301, 0.6848], ["O", 0.207, 0.2304, 0.4755], ["O", 0.5697, 0.6725, 0.6946], ["O", 0.7029, 0.7273, 0.4711], ["O", 0.031, 0.0343, 0.4756], ["Sc", 0.439, 0.23, 0.6104], ["Ti", 0.6694, 0.3113, 0.8161], ["Sc", 0.1051, 0.5922, 0.5195], ["O", 0.5996, 0.3772, 0.6119], ["O", 0.3762, 0.3756, 0.9845], ["Ti", 0.1978, 0.4213, 0.8158], ["O", 0.6657, 0.6131, 0.8981], ["Ti", 0.1386, 0.5987, 0.9081], ["Ti", 0.0828, 0.6625, 0.6148], ["Sc", 0.2929, 0.8285, 0.6663], ["O", 0.6299, 0.0694, 0.8799], ["Ti", 0.4917, 0.7776, 0.7279], ["O", 0.264, 0.9541, 0.9545], ["Sc", 0.7262, 0.7341, 0.8016], ["Sc", 0.4247, 0.18, 0.7841], ["Sc", 0.7977, 0.9527, 0.5915], ["O", 0.2834, 0.2577, 0.8227], ["Ti", 0.7437, 0.296, 0.6007], ["O", 0.3865, 0.6864, 0.641], ["O", 0.375, 0.3786, 0.4481], ["O", 0.7343, 0.0965, 0.7054], ["O", 0.7757, 0.1338, 0.6132], ["O", 0.6292, 0.8172, 0.8545], ["Sc", 0.0433, 0.4076, 0.6846], ["O", 0.987, 0.5255, 0.9026], ["O", 0.3643, 0.8732, 0.4507], ["O", 0.1704, 0.9808, 0.6797], ["O", 0.5477, 0.4149, 0.6981], ["Sc", 0.372, 0.7304, 0.581], ["O", 0.4055, 0.9023, 0.8774], ["O", 0.9692, 0.3021, 0.9628], ["O", 0.196, 0.5104, 0.955], ["O", 0.689, 0.898, 0.6433], ["Ti", 0.1714, 0.1268, 0.8216], ["O", 0.6726, 0.2701, 0.5457], ["O", 0.7156, 0.6067, 0.6362], ["Ti", 0.414, 0.9745, 0.5458], ["Ti", 0.5428, 0.7114, 0.8937], ["Sc", 0.1543, 0.6375, 0.7341], ["O", 0.2122, 0.7011, 0.4823], ["O", 0.4017, 0.3364, 0.5586], ["O", 0.6, 0.2303, 0.7551], ["O", 0.2071, 0.4984, 0.8646], ["Ti", 0.4757, 0.5624, 0.807], ["Sc", 0.8908, 0.1456, 0.6664], ["O", 0.1844, 0.7561, 0.8941], ["Ti", 0.9108, 0.5509, 0.7709], ["O", 0.7474, 0.3344, 0.8697], ["Ti", 0.6423, 0.1205, 0.5163], ["O", 0.0051, 0.5291, 0.476], ["O", 0.3262, 0.7371, 0.7271], ["O", 0.7951, 0.4776, 0.9553], ["Sc", 0.6133, 0.6911, 0.5199], ["O", 0.1741, 0.0287, 0.8679], ["O", 0.6444, 0.8871, 0.7275], ["O", 0.6147, 0.4744, 0.8072], ["O", 0.7822, 0.3073, 0.6684], ["O", 0.2715, 0.0578, 0.7812], ["Ti", 0.6031, 0.9914, 0.6788], ["O", 0.3419, 0.4782, 0.7835], ["O", 0.8148, 0.9023, 0.7921], ["O", 0.0401, 0.0624, 0.781], ["O", 0.9333, 0.9338, 0.7102], ["O", 0.0635, 0.2797, 0.8155], ["O", 0.4416, 0.6195, 0.8591], ["O", 0.6973, 0.1855, 0.4661], ["O", 0.7425, 0.7795, 0.5665], ["O", 0.5137, 0.092, 0.5664], ["Sc", 0.5553, 0.4246, 0.5431], ["O", 0.4856, 0.7578, 0.9473], ["O", 0.4492, 0.9175, 0.6892], ["Ti", 0.2515, 0.9086, 0.8996], ["O", 0.3245, 0.227, 0.7274], ["O", 0.1976, 0.4682, 0.7098], ["O", 0.0896, 0.4931, 0.6286], ["O", 0.9112, 0.7501, 0.6421], ["O", 0.9638, 0.9986, 0.6262], ["O", 0.8829, 0.8692, 0.9835], ["O", 0.5538, 0.2388, 0.9539], ["Sc", 0.1755, 0.0342, 0.6015], ["O", 0.8564, 0.3903, 0.7734], ["Ti", 0.5447, 0.9637, 0.8521], ["O", 0.0131, 0.2281, 0.7223], ["Ti", 0.0365, 0.3304, 0.5866], ["O", 0.8757, 0.8743, 0.4445], ["O", 0.7079, 0.5506, 0.5495], ["O", 0.1326, 0.8365, 0.6127], ["Ti", 0.0199, 0.8715, 0.6621], ["O", 0.1408, 0.4171, 0.5513], ["O", 0.3492, 0.9167, 0.5983], ["Sc", 0.3595, 0.3931, 0.7066], ["O", 0.2765, 0.1653, 0.6191], ["O", 0.7936, 0.6697, 0.7463], ["O", 0.5321, 0.0174, 0.7963], ["O", 0.5431, 0.1595, 0.6644], ["O", 0.503, 0.0304, 0.4873], ["O", 0.3706, 0.4057, 0.6424], ["O", 0.1241, 0.1248, 0.9857], ["Ti", 0.942, 0.2421, 0.7776], ["Sc", 0.6982, 0.0431, 0.7667], ["Sc", 0.6934, 0.1933, 0.9197], ["Ti", 0.6359, 0.2704, 0.6973], ["O", 0.7611, 0.0664, 0.9564], ["O", 0.1261, 0.7241, 0.6772], ["O", 0.8801, 0.3834, 0.5832], ["O", 0.5306, 0.5257, 0.486], ["O", 0.0329, 0.6775, 0.9622], ["O", 0.4667, 0.5688, 0.5751], ["O", 0.8652, 0.3612, 0.4449], ["O", 0.7526, 0.0185, 0.5349], ["O", 0.0615, 0.1719, 0.5599], ["O", 0.8013, 0.1712, 0.7984], ["Sc", 0.2962, 0.4607, 0.5873], ["O", 0.2143, 0.6361, 0.5748], ["O", 0.6286, 0.6213, 0.9898], ["O", 0.2463, 0.0236, 0.5348], ["O", 0.5367, 0.7054, 0.7816], ["O", 0.4789, 0.818, 0.5368], ["O", 0.8402, 0.6064, 0.8254], ["O", 0.9746, 0.551, 0.7158], ["Sc", 0.9791, 0.4834, 0.9672], ["Ti", 0.1318, 0.1225, 0.509], ["Sc", 0.5319, 0.543, 0.6432], ["O", 0.9751, 0.6431, 0.569], ["Ti", 0.9668, 0.9071, 0.7669], ["Sc", 0.8065, 0.5075, 0.8839], ["O", 0.027, 0.2593, 0.6408]]}, "definitions": "The barrier for holes is the channel's valence edge less the insulator's, and that for electrons is the insulator's conduction edge less the channel's. By our own rule, the glass's valence edge passes over one filled level for every 20 anions, which in oxides usually puts it 0.2 to 0.7 eV under the highest, and with nitrogen can put it further. Its conduction edge passes over up to as many empty levels that are spread over fewer than ten atoms.", "run_times": ["r²SCAN and HSE06 on the channel's crystal in our DFT code (8 atoms): 26 s on 16 vCPUs (Intel Xeon).", "melt, quench and vibrations of the glass with PET-MAD, 6 runs (110 atoms): 2,311 to 3,301 s each on 4 vCPUs (AMD EPYC).", "r²SCAN relaxation of the glass in our DFT code, 6 runs (110 atoms): 186 to 826 s each on 16 vCPUs (AMD EPYC, Intel Xeon).", "levels of the glass in our DFT code, once with HSE06 and twice with dielectric-dependent PBE0, 6 runs (110 atoms): 238 to 871 s each on 16 vCPUs (AMD EPYC, Intel Xeon).", "melt and quench of the insulator on the channel with PET-MAD, 10 runs (225 atoms): 1,174 to 2,610 s each on 16 vCPUs (AMD EPYC).", "r²SCAN relaxation of the stack in our DFT code, 10 runs (225 atoms): 157 to 649 s each on 16 vCPUs (AMD EPYC, Intel Xeon)."]}